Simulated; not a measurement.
{"step": "Ru(chd)(CO)3* → Ru(CO)3* + chd*", "covered_by": "O*, 12 in the cell, or 7.5 a nm²", "abbreviations": {"chd": "1,3-cyclohexadiene, C6H8"}, "face": "Ru(0001)", "about": "Part of a network of reactions for the thermal atomic layer deposition of Ru on itself. The slab was cut from the crystal at rev-vdW-DF2's lattice (a = 2.711, c = 4.276 Å), and is 6.4 Å thick, with its lowest 50% of atoms held. In rev-vdW-DF2's tests of this slab with Cl, CO and an adatom, a finer k-mesh than the energies' moved an energy of adsorption by up to 0.01 eV (0.5%), a wider cell (where the site was the same) by 0.01 eV (0.6%), and more held layers by 0.07 eV (3.3%), where the percentages are of those energies' mean size.", "method": "Plane-wave PAW DFT in our DFT code. rev-vdW-DF2 made the structures and vibrations, from starts that learned potentials proposed, and r²SCAN+rVV10, optB88-vdW and RPBE are single points on those structures. optB88-vdW is close kin to rev-vdW-DF2, so their agreement shows little. RPBE has no dispersion, so it binds large fragments too weakly, to the slab and to each other. A star marks what is adsorbed. Energies are electronic, with no zero-point energy unless they say so. PET-MAD ran with D3 dispersion. The slab is Ru100, with its lowest 50 atoms held, in a cell of 1.59 nm² by 25 Å, with a dipole correction. Its k-mesh is 2×2 shifted for structures and 3×3 shifted for energies, which are extrapolated from a Gaussian smearing of 0.2 eV. Each energy had a search for lower electronic states. rev-vdW-DF2's also tested for a magnet, and the other methods have spin only where it found one. In a bond or a structure the slab's atoms are marked (s) and the layer's (l), and z is from the slab's highest atom under the layer alone. Atoms count as bonded within 1.22 times the sum of their covalent radii plus 0.1 Å, and hollows of different stacking aren't told apart. Wavenumbers are with the slab held still, so by the reduced mass the stretch of a bond to one of its atoms is too low, by up to about half where that atom is much the lighter. The layer is held still too, so the stretch of a heavy atom's bond to one of its light atoms can be several times too low. The layer's copies are spectators, and whatever the equation names is added to them. Every structure has that same count, which stay whole on the slab but are arranged anew, and its energy is taken against the layer alone, as its own search arranged it, which needn't be the lowest way. What is added can squeeze the spectators into the rest of a small cell, which can cost more than on a wide face at this coverage. Only a metal atom that is added, bare or in a complex, may bond to spectators, and not if one of its ligands is their like. Any other bond to one counts as another species, and so as another step. Whether such a layer would form, or last at a process's temperature, isn't tested here. Each reactant and product is at its lowest found, in a cell of its own with the whole layer. But Ru(chd)(CO)3* was sought by landing the free molecule, so a lower form may lie behind a barrier. A path may pass through such a form, and the values still count from the given one.", "the_layer_alone_in_rev-vdW-DF2": {"copies_by_their_bonds": {"O to 3 Ru": 12}}, "search": "The learned potential PET-MAD began 32 scans, tried tops in 80 further arrangements of the spectators, and refined the lowest. DFT tried 1 of its lowest paths, and a lower one may exist. Moves between sites, of the spectators too, are taken to be faster than the step.", "known_errors": ["Against 15 barriers of small molecules on Ru, Rh, Ir and NiAl, derived from measurements (three are those of functionals that match molecular beams, one of them RPBE), the mean absolute error was 0.41 eV (46% of the mean size) in rev-vdW-DF2, 0.50 (55%) in r²SCAN+rVV10, 0.35 (39%) in optB88-vdW and 0.16 (18%) in RPBE. On average rev-vdW-DF2 put the 7 from the gas 0.56 eV (77%) too low, the 5 splittings on the surface 0.29 eV (31%) too low and the 3 recombinations 0.28 eV (22%) too high. In rev-vdW-DF2, 29 differences between them of over 0.2 eV (0.87 on average) were 58% off, and 86% had the right sign. So rev-vdW-DF2 missed our pass mark (0.2 eV and 25%, with differences under 50% off and 85% right in sign). RPBE met it. Trends between faces are barely tested. No measured case had a halogen, a precursor or a large ligand, or was on Mo or a silicide.", "In all 26 whole reactions that were checked against tabulated enthalpies (of metal halides, carbonyls and RuO₄), all four methods put the way from the gaseous precursor to the film too far uphill, by a mean 1.6 to 1.9 eV a molecule (47% to 57% of the mean size). Their spread doesn't show this error, and how it's shared among the steps is unknown.", "That check is of clean faces. Among spectators only two values were checked, water's binding among O on Ru and CO's barrier to burning among O on Rh (with 0.44 of a layer, against the measured 0.5), and the mean absolute error was 0.18 eV (20% of the mean size) in rev-vdW-DF2, 0.33 (37%) in r²SCAN+rVV10, 0.18 (21%) in optB88-vdW and 0.27 (30%) in RPBE. These are too few for a pass.", "A lower arrangement may exist. A fragment that is no step's reactant has seldom had such a start.", "Of 161 random states and tops on covered faces, a search twice as long from another seed found one lower by over 0.1 eV for 29 (18%), by 1.12 eV at most, and only a higher one for 25. It found one for 1 of the 2 that had none.", "In 14 random cases with no spin in the narrower cells, VASP's r²SCAN+rVV10 gave the saddles' heights over their two ends within 0.008 eV of this program's on average (1.0% of their mean size), and 0.04 eV at worst."], "outcome": "On the lowest proposed path DFT couldn't converge this step's saddle, so the barrier is only an estimate, which may be too high or too low. The top is no stationary point: DFT relaxed it with its reacting coordinates held where PET-MAD's path was highest, and with springs on any other bond within the adsorbate that was about to part. ", "entrance": "PET-MAD pressed the molecule through the layer onto the slab and lifted it off in several ways, and DFT relaxed only the highest point of the lowest one or two, with the height of its centre held and springs that keep its bonds from stretching far, which can raise it. A point whose layer then moved by over 0.8 Å is passed over, so the easiest way in may be lower. It lay 2.9 Å from the slab, and at -0.44 eV against the free molecule in rev-vdW-DF2. So no clear barrier over the gas was seen, but the potential may hide one further in.", "in_rev-vdW-DF2": {"apart": {"Ru(chd)(CO)3*": "Ru to 3 Ru; C to 1 Ru; C to 3 Ru (×2); O to 1 Ru (×2)"}, "at_the_top": {"bonds_to_the_slab_Å": {"Ru1–Ru(s)": [2.62, 2.76, 3.01], "C16–Ru(s)": [1.97], "C18–Ru(s)": [2.02, 2.3, 2.52], "C20–Ru(s)": [2.1, 2.25, 2.25], "O21–Ru(s)": [2.21]}, "own_bonds_Å": {"C2–C4": 1.45, "C4–C6": 1.35, "C6–C8": 1.5, "C8–C11": 1.54, "C2–C14": 1.36, "C11–C14": 1.5, "Ru1–C16": 2.04, "C16–O17": 1.19, "Ru1–C18": 2.05, "C18–O19": 1.22, "Ru1–C20": 1.95, "C20–O21": 1.25}, "bader_charge_e": -0.74, "bader_charges_e": {"Ru1": 0.55, "C2": -0.04, "C4": -0.02, "C6": -0.02, "C8": 0.05, "C11": 0.04, "C14": -0.02, "C16": 0.67, "O17": -1.06, "C18": 0.53, "O19": -1.05, "C20": 0.43, "O21": -1.04}, "work_function_eV": {"the_layer_alone": 6.06, "with_it": 5.48}, "wavenumbers_cm-1": "76i 14 35 40 56 57 73 76 95 101 119 147 175 186 191 287 292 298 317 337 360 385 391 446 475 501 503 560 596 648 739 748 840 915 938 949 957 979 990 1058 1137 1141 1167 1228 1302 1318 1364 1401 1405 1413 1422 1531 1571 1610 1744 2857 2886 2974 2986 3057 3071 3079 3089", "to_the_nearest_spectators_Å": ["H12–O(l) 2.44", "C20–O(l) 2.72", "C18–O(l) 2.85"]}}, "notes": ["The clean face's top is no saddle."], "run_times": ["a search for a fragment's layers with the learned potential PET-MAD (137 atoms): 3,325 s on 16 vCPUs (AMD EPYC).", "anneals by molecular dynamics, and relaxations with a learned potential, and not DFT (112 atoms): 113 s on one shared H100.", "relaxations with a learned potential, and not DFT (112 atoms): 1 s on one shared H100.", "rev-vdW-DF2 relaxation of a slab in our DFT code, 4 runs (112 atoms): 83 to 99 s each on 16 vCPUs (AMD EPYC).", "rev-vdW-DF2 single point on a slab in our DFT code, with a search for lower electronic states, 4 runs (112 to 133 atoms): 46 to 1,284 s each on 16 vCPUs (AMD EPYC).", "a search for a fragment's poses with the learned potential PET-MAD (121 atoms): 662 s on 16 vCPUs (AMD EPYC).", "a search for a step's saddles with the learned potential PET-MAD, 2 runs (121 to 133 atoms): 4,322 to 5,382 s each on 16 vCPUs (AMD EPYC).", "a search for a fragment's poses among spectators with the learned potential PET-MAD (133 atoms): 906 s on 16 vCPUs (AMD EPYC).", "rev-vdW-DF2 search for a saddle and its ends in our DFT code, with the learned potential PET-MAD choosing the steps (133 atoms): 9,341 s on 16 vCPUs (AMD EPYC).", "r²SCAN+rVV10 single point on a slab in our DFT code, with a search for lower electronic states, 2 runs (112 to 133 atoms): 363 to 715 s each on 16 vCPUs (AMD EPYC).", "optB88-vdW single point on a slab in our DFT code, with a search for lower electronic states, 2 runs (112 to 133 atoms): 110 to 185 s each on 16 vCPUs (AMD EPYC).", "RPBE single point on a slab in our DFT code, with a search for lower electronic states, 2 runs (112 to 133 atoms): 75 to 123 s each on 16 vCPUs (AMD EPYC).", "rev-vdW-DF2 force constants of an adsorbate by finite differences in our DFT code, 4 runs (133 atoms): 1,337 to 1,626 s each on 16 vCPUs (AMD EPYC)."]}